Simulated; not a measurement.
{"formula": "Ca2MnIrO6", "space_group": "P2_1/c", "property": "magnetic moments under pressure", "method": {"name": "r²SCAN+U (U = 1.7 eV on Mn), from cells of slightly less and more volume with the shape and atoms relaxed, at 0 K", "program": "dft", "known_error": "In our tests of r²SCAN on three strongly magnetic metals, the net moment's fall with pressure was within 12% of the measured one in two of them, but three times too small in YFe₂, and in 29 crystals whose d ln m/d ln V was 1 or more, another meta-GGA found no magnetic order in half, and typically differed by a factor of two in the rest."}, "notes": ["The values leave out spin–orbit coupling.", "The remaining notes are on the crystal's structure and ground state.", "The magnetic orders were compared without spin–orbit coupling, which is strong on Ir, and can change which is lowest.", "r²SCAN+U can choose the wrong magnetic order, or give one to a crystal that really has none."], "caution": "The crystal's structure or ground state is in some doubt; see the notes after the results.", "values": {"log_moment_slope_with_log_volume": null, "hydrostatic_bulk_modulus_GPa": null}, "structure": {"cell": {"a": 5.368, "b": 5.608, "c": 9.175, "beta": 124.96}, "sites": [["Ca", "4e", 0.2643, 0.0597, 0.752], ["Mn", "2a", 0, 0, 0], ["Ir", "2d", 0.5, 0, 0.5], ["O", "4e", 0.1517, 0.0331, 0.2469], ["O", "4e", 0.2578, 0.6915, 0.0484], ["O", "4e", 0.3505, 0.2027, 0.0489]], "relaxed_in": "r²SCAN+U (U = 1.7 eV on Mn)", "starting_structure": "a calculated one from the Materials Project"}, "ground_state": {"method": "r²SCAN+U", "program": "dft", "energy_above_hull_meV_per_atom": 29, "magnetic_order": "ferrimagnetic", "kind_of_order_is_decided_in_this_method": false}, "notes_on_the_results": {"notes": ["Under pressure the stress doesn't follow the strain smoothly, as happens near a transition, so the numbers that follow may be far off, and don't count as results. With 2% less and more volume (steps of 0.02 in ln V), and the shape and atoms relaxed, in the same magnetic order, the pressure changes by −0.69 and −3.24 GPa, which is a bulk modulus of 63.8 GPa. Each 1% of volume changes a by 0.52%, b by 0.53% and c by 0.05%, and the angles too. The integral of the spin density's size, which is 0.58 μB per atom, changes by −11.75% when squeezed and by +2.46% when stretched. Those make no single slope, as where the spin state changes. The squeezed side alone gives a d ln m/d ln V of 5.87 and the stretched side 1.23, and neither counts as a result.", "The remaining notes are on the crystal's structure and ground state.", "The crystal comes out as a metal with its U, which suits insulators: a U favours moments, and an order of charges or orbitals that would open a gap can be missed.", "Spin–orbit coupling takes the ground state's density of states at the Fermi level from 0.07 to 0.11 per eV per atom."]}, "run_times": {"this_property": ["r²SCAN+U relaxation in a fixed cell, 9 runs (20 atoms, 200 k-points, spin-polarised): from 34 s (4 steps) to 3.2 min (11 steps) on 16 vCPUs (Intel Xeon), summing to 13 min."]}}